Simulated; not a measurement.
{"formula": "NaLa2PtO6", "space_group": "P2_1/c", "property": "band gap", "method": {"name": "HSE06, without phonons or spin–orbit coupling", "program": "dft", "known_error": "In our one test on a magnet of a 4d or 5d metal HSE06's gap was about 2 eV wider than the measured one, and in 44 magnetic insulators of 3d metals it missed by 0.7 eV on average."}, "notes": ["The least direct gap is taken within one spin.", "HSE06's band edges were sought on its k-mesh, at points where the ground state's bands lie at or near their edges, and where its own levels pointed to a narrower gap. So a place that symmetry doesn't fix is usually taken from those bands, and is only rough.", "HSE06 with spin–orbit coupling isn't set up here for magnets.", "Spin–orbit coupling, which is left out, may change this gap.", "Coordinates of k are in the reciprocal axes of the conventional cell.", "The remaining notes are on the crystal's structure and ground state.", "Without a U, r²SCAN can turn an insulating oxide or halide with moments into a metal.", "The magnetic orders were compared without spin–orbit coupling, which is strong on Pt, and can change which is lowest.", "r²SCAN can give a metal moments that are too large, or that the real one lacks, and can choose the wrong order."], "caution": "Some of these results are doubtful; see the notes after them.", "structure": {"cell": {"a": 5.6, "b": 5.97, "c": 9.722, "beta": 124.45}, "sites": [["Na", "2a", 0, 0, 0], ["La", "4e", 0.2293, 0.0678, 0.7474], ["Pt", "2d", 0.5, 0, 0.5], ["O", "4e", 0.1552, 0.178, 0.4483], ["O", "4e", 0.2761, 0.7177, 0.4433], ["O", "4e", 0.3687, 0.039, 0.2656]], "relaxed_in": "r²SCAN", "starting_structure": "a calculated one from the Alexandria database"}, "values": {"band_gap_eV": 0.91, "gap_type": "indirect", "valence_top_at": "near k = (0.5, 0.31, −0.12)", "conduction_bottom_at": "Γ", "least_direct_gap_eV": 1.02, "least_direct_gap_at": "Γ", "band_gap_with_spin_orbit_eV": null, "sizes_of_the_largest_moments_within_atomic_spheres_μB": {"Pt": 0.38, "O": 0.11}}, "ground_state": {"method": "r²SCAN", "program": "dft", "energy_above_hull_meV_per_atom": 2, "band_gap_eV": 0.0, "band_gap_with_spin_orbit_eV": 0.0, "magnetic_order": "ferromagnetic", "kind_of_order_is_decided_in_this_method": false}, "notes_on_the_results": {"notes": ["Both edges belong to the minority spin.", "HSE06 can hold up moments and open a false gap in a compound of a 4d or 5d metal that is really a metal, as many ruthenates and molybdates are.", "The structure was relaxed as a metal's, since r²SCAN leaves it no gap.", "The remaining notes are on the crystal's structure and ground state.", "The magnetic order is undecided, since the lowest states are too close to rank with confidence.", "Spin–orbit coupling takes the ground state's largest spin moment from 0.32 to 0.22 μB."]}, "run_times": {"this_property": ["HSE06 single point with band energies, 3 runs (20 atoms, 60 k-points, spin-polarised): from 3.4 min (bands at 5 k-points) to 4.0 min (bands at 16 k-points) on 16 vCPUs (Intel Xeon), summing to 11 min.", "PBEsol+U single point, 6 runs (20 atoms, 12 k-points, spin-polarised): 17 to 23 s each on 4 vCPUs (Intel Xeon), summing to 2.1 min.", "PBEsol+U search for the lowest filling of the orbitals (20 atoms, 12 k-points, spin-polarised, light settings): 1.8 min on 4 vCPUs (Intel Xeon).", "Together these used 3.2 vCPU-hours."]}}